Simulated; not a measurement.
{"material": "amorphous SiO₂/largely crystalline HfO₂ with an oxide layer of 50% Sr and 50% Zr, at 10.9×10¹⁴ cations/cm²", "family": "thinner and thicker dipole layers between amorphous silica and largely crystalline hafnia", "design": {"dopant": "Zr", "codopant": "Sr", "share": 50, "cations": 12}, "added_cations_1e14_per_cm2": {"Sr": 5.44, "Zr": 5.44}, "method": "Learned potentials made this structure. NEP89 quenched the two films, and PET-MAD relaxed them, and then, with every mass set to 25 u, melted the middle of the stack at 5000 K, held it at 3200 K for 4.5 ps, cooled it to 1400 K in 9 ps and then to 100 K, and relaxed it. r²SCAN at 500 eV (PAW, Γ point, dipole correction) then relaxed it for up to 12 steps, towards 0.12 eV/Å. Atoms tagged 0 stayed where the potentials put them, and those tagged 2 moved as one body. The undoped stacks' and crystalline oxides' values were calculated beforehand in the DFT code, with the same PAW files. A threshold shift is the vacuum step of a blank, which is the same stack with a layer of HfO₂, less this stack's. The blank's layer has as many cations as this one. What HSE06 adds to the blank is taken from a blank with eight. No cell was tested for whether bonds still join the silica to the hafnia.", "check_against_measurements": "At this dose the method failed its check. With La, Al and Y, mean shifts from the blank were 0.37 V off, where predicting no shift gives 0.29, though the three came out in the measured order. From the stack with no layer, which wasn't the check's zero, they were 0.20 V off. The measured values were interpolated or scaled from other doses, and the other elements and quantities are unchecked at this one. Measured with Sr alone, in other stacks: the most negative of five caps of unknown dose (Kirsch et al., Applied Physics Letters, 2008), whose shifts were 0.25 to 0.6 V in size (Sivasubramani et al., VLSI Symposium 2007). No measured shift was compared for Zr.", "limits": "There is no silicon channel, gate metal or fixed charge, and the layer was put at the interface by hand. The potentials have no explicit long-range electrostatics. PET-MAD's energies favour large dipoles more than r²SCAN's do, so it probably exaggerates differences between layers. The slab's free faces can set its gap. The melt's height is fixed by an assumed volume for each oxide, which the added thickness mostly repeats.", "note": "This is one small glass. Its step scatters from glass to glass by 0.6 to 1.2 V, depending on the layer, so only the mean of many is a prediction. A state's shares are as the DFT code divides it among the atoms, and another division would give other shares.", "zero_of_the_shifts": "The blank only adds HfO₂ to HfO₂, which should shift nothing, yet its vacuum step lies 0.41 ± 0.05 V from that of the stack with no layer, for an unknown cause. So the zero of these shifts is unsure by about that much, and those from the blank were mostly more negative than the measured ones.", "threshold_shift_of_all_cells_V": {"mean": -0.906, "standard_error": 0.074, "cells": 127, "mean_from_the_stack_with_no_layer": -0.501}, "r2SCAN": {"vacuum_step_hafnia_less_silica_eV": -1.046, "slab_gap_eV": 3.879, "highest_filled_state_shares": {"O": 0.95, "Si": 0.04, "Hf": 0.0, "Sr": 0.01, "Zr": 0.0}, "lowest_empty_state_shares": {"O": 0.36, "Si": 0.01, "Hf": 0.16, "Sr": 0.01, "Zr": 0.47}, "threshold_shift_V": -0.503, "largest_force_left_eV_per_angstrom": 0.094, "dopants": {"Sr": {"effective_coordination_number": 5.48, "oxygen_bond_angstrom": 2.538, "share_of_its_oxygens_on_Si": 0.48, "share_of_its_oxygens_on_Hf": 0.31}, "Zr": {"effective_coordination_number": 5.04, "oxygen_bond_angstrom": 2.06, "share_of_its_oxygens_on_Si": 0.44, "share_of_its_oxygens_on_Hf": 0.32}}, "Si_O_Si_bridges": 42, "oxygens_on_one_Si": 13, "O_O_bonds": 0}, "structure_from_the_learned_potentials": {"cell_angstrom": [10.5, 10.5, 31.0], "elements": "O Si O Si O O O Si O O Si Si O O Si Si O Si O Si O O O O O O Si O O Si Si O Si O O O O O O O O O Si O Si Si Si Si O O O O O O O O Si Si O O O O Si Si O O Si O O O O Si O O Hf O Hf O O O O O O O Hf Hf O Hf O O O O O O O O O O O Hf O Hf O O O Hf Hf O Hf O Hf O O O O Hf O O O O O Hf Hf Hf O Hf O Hf O O O O O Hf Hf O Hf Hf Hf O Hf O Hf O O O Sr O Sr Sr O Zr O O O Zr O O O O Sr O Sr Sr Zr O O Zr O Zr O O O Zr", "tags": "100110101110011100010110001110011100100000011001011110001000101100111110121121111111111222122111222222212111222122212121222111112221211222211122111111111111111111111111111111", "positions_angstrom": [[4.432, 3.106, 11.84], [8.084, 5.656, 6.839], [2.458, 1.23, 8.035], [0.479, 1.609, 12.22], [4.087, 6.348, 10.249], [4.621, 7.228, 5.744], [2.455, 3.049, 10.074], [8.967, 0.831, 7.423], [4.295, 6.849, 15.804], [6.446, 8.196, 10.933], [2.879, 3.376, 11.593], [7.81, 8.662, 7.04], [7.625, 8.585, 8.674], [8.566, 6.989, 10.981], [3.08, 6.428, 11.533], [6.632, 9.284, 9.769], [8.011, 5.58, 8.467], [2.859, 3.557, 6.006], [8.404, 7.239, 6.512], [5.815, 6.628, 15.518], [5.014, 1.647, 7.482], [0.879, 8.62, 14.457], [7.711, 10.148, 10.651], [6.356, 9.006, 6.408], [0.539, 3.223, 8.204], [4.599, 8.04, 8.207], [5.904, 2.412, 11.576], [9.244, 4.589, 10.556], [6.503, 8.143, 15.397], [5.016, 5.669, 6.158], [3.93, 6.607, 8.634], [7.998, 8.854, 13.023], [1.218, 7.402, 9.41], [2.595, 4.932, 11.95], [9.648, 1.973, 6.475], [4.716, 5.544, 7.736], [0.735, 0.681, 10.912], [10.43, 6.488, 9.191], [6.643, 5.344, 6.074], [5.637, 10.237, 8.997], [2.336, 6.854, 8.391], [2.965, 3.714, 7.618], [6.07, 1.26, 8.629], [6.128, 1.224, 12.57], [7.947, 8.404, 14.58], [10.417, 3.417, 6.685], [4.815, 8.59, 6.678], [10.416, 10.396, 18.141], [9.85, 0.458, 8.718], [9.171, 5.33, 16.549], [9.765, 9.087, 11.112], [1.792, 2.536, 12.469], [1.7, 7.129, 10.952], [3.967, 4.629, 5.411], [7.546, 1.38, 7.982], [0.984, 8.976, 9.283], [8.105, 8.643, 11.372], [3.644, 0.997, 6.893], [3.87, 9.921, 6.463], [9.304, 4.615, 6.454], [7.134, 3.523, 11.859], [1.226, 3.705, 5.702], [8.975, 5.977, 9.745], [8.72, 3.809, 11.86], [8.76, 9.914, 6.636], [3.258, 1.998, 5.646], [10.474, 10.076, 9.974], [8.387, 9.636, 15.519], [5.954, 2.168, 9.95], [9.109, 4.65, 13.218], [0.198, 0.852, 13.621], [2.073, 2.758, 8.57], [8.472, 5.085, 21.841], [3.262, 9.038, 23.767], [8.47, 3.671, 20.349], [8.45, 7.664, 21.903], [1.51, 7.924, 24.053], [1.552, 7.646, 21.883], [6.703, 7.505, 20.003], [3.335, 2.327, 19.924], [3.01, 9.621, 15.598], [5.052, 2.36, 21.872], [3.331, 10.161, 19.77], [1.471, 4.083, 18.214], [3.309, 0.972, 21.464], [3.247, 6.29, 21.426], [10.442, 0.779, 16.794], [10.261, 0.011, 25.155], [8.509, 4.109, 25.582], [5.008, 4.108, 25.589], [3.436, 4.908, 19.869], [8.512, 1.303, 25.53], [1.513, 9.363, 25.579], [1.549, 10.331, 21.707], [4.937, 7.623, 21.862], [10.284, 2.816, 20.175], [10.26, 9.039, 23.766], [8.509, 9.361, 25.581], [5.01, 6.551, 25.532], [3.262, 5.258, 25.158], [10.257, 1.261, 23.571], [3.262, 0.008, 25.158], [1.507, 6.553, 25.524], [8.47, 2.324, 21.928], [1.506, 1.304, 25.528], [10.376, 1.174, 21.448], [10.18, 6.414, 21.416], [8.393, 3.53, 18.229], [6.761, 0.009, 25.158], [3.263, 3.789, 23.767], [8.509, 2.673, 24.056], [2.204, 1.761, 15.847], [6.756, 3.79, 23.768], [3.262, 1.262, 23.576], [5.011, 9.36, 25.585], [1.709, 3.64, 20.064], [6.755, 6.512, 23.576], [3.346, 7.243, 12.882], [6.758, 9.04, 23.766], [1.608, 2.374, 21.911], [10.26, 6.511, 23.571], [8.509, 7.924, 24.055], [6.759, 5.258, 25.16], [1.618, 8.993, 20.163], [1.35, 5.202, 21.314], [8.357, 8.788, 20.115], [6.75, 4.908, 19.791], [4.985, 8.864, 20.079], [1.513, 4.111, 25.581], [3.262, 6.512, 23.574], [5.014, 1.302, 25.534], [6.782, 2.316, 19.898], [8.512, 6.55, 25.525], [5.028, 3.619, 20.197], [6.711, 6.196, 21.537], [10.261, 3.787, 23.766], [5.01, 7.922, 24.056], [1.512, 2.673, 24.054], [10.261, 5.259, 25.154], [10.272, 8.044, 20.09], [6.802, 0.93, 21.403], [0.48, 0.406, 19.582], [5.009, 2.672, 24.058], [6.759, 1.264, 23.574], [9.437, 5.558, 19.629], [8.848, 10.096, 18.424], [10.384, 7.492, 16.55], [3.199, 7.617, 19.861], [3.342, 5.348, 17.441], [0.142, 3.239, 16.624], [6.499, 5.737, 16.723], [2.72, 7.764, 14.776], [5.069, 3.397, 18.006], [0.997, 9.178, 17.955], [6.703, 10.052, 19.752], [6.791, 2.695, 17.398], [7.597, 3.106, 15.524], [5.253, 8.906, 17.985], [8.804, 7.054, 14.648], [6.346, 0.82, 16.947], [7.992, 1.069, 13.864], [5.03, 5.066, 21.718], [10.439, 7.063, 12.755], [3.796, 0.636, 17.439], [7.025, 9.46, 17.342], [6.302, 5.808, 14.226], [8.683, 10.39, 21.353], [1.291, 0.185, 15.26], [8.22, 7.772, 17.961], [8.016, 4.999, 14.895], [1.772, 6.347, 15.748], [5.053, 10.324, 21.619], [9.55, 2.404, 11.99], [8.0, 5.795, 18.197]]}, "structure_after_r2SCAN": {"cell_angstrom": [10.5, 10.5, 31.0], "elements": "O Si O Si O O O Si O O Si Si O O Si Si O Si O Si O O O O O O Si O O Si Si O Si O O O O O O O O O Si O Si Si Si Si O O O O O O O O Si Si O O O O Si Si O O Si O O O O Si O O Hf O Hf O O O O O O O Hf Hf O Hf O O O O O O O O O O O Hf O Hf O O O Hf Hf O Hf O Hf O O O O Hf O O O O O Hf Hf Hf O Hf O Hf O O O O O Hf Hf O Hf Hf Hf O Hf O Hf O O O Sr O Sr Sr O Zr O O O Zr O O O O Sr O Sr Sr Zr O O Zr O Zr O O O Zr", "tags": "100110101110011100010110001110011100100000011001011110001000101100111110121121111111111222122111222222212111222122212121222111112221211222211122111111111111111111111111111111", "positions_angstrom": [[4.432, 3.173, 11.833], [8.084, 5.656, 6.839], [2.458, 1.23, 8.035], [0.527, 1.487, 12.181], [4.124, 6.255, 10.209], [4.621, 7.228, 5.744], [2.464, 3.013, 10.071], [8.967, 0.831, 7.423], [4.443, 6.388, 15.759], [6.45, 8.063, 10.838], [2.862, 3.359, 11.589], [7.81, 8.662, 7.04], [7.625, 8.585, 8.674], [8.576, 6.835, 10.99], [3.134, 6.365, 11.485], [6.619, 9.265, 9.78], [8.011, 5.58, 8.467], [2.859, 3.557, 6.006], [8.404, 7.239, 6.512], [5.957, 6.205, 15.418], [5.014, 1.647, 7.482], [1.08, 8.255, 14.304], [7.639, 10.073, 10.773], [6.356, 9.006, 6.408], [0.539, 3.223, 8.204], [4.599, 8.04, 8.207], [5.871, 2.401, 11.564], [9.286, 4.45, 10.447], [6.642, 7.721, 15.323], [5.016, 5.669, 6.158], [3.93, 6.607, 8.634], [7.993, 8.588, 12.977], [1.226, 7.405, 9.415], [2.498, 4.913, 11.896], [9.648, 1.973, 6.475], [4.716, 5.544, 7.736], [0.821, 0.564, 10.886], [10.43, 6.488, 9.191], [6.643, 5.344, 6.074], [5.637, 10.237, 8.997], [2.336, 6.854, 8.391], [2.965, 3.714, 7.618], [6.07, 1.26, 8.629], [5.996, 1.172, 12.522], [8.054, 8.041, 14.502], [10.417, 3.417, 6.685], [4.815, 8.59, 6.678], [10.769, 9.778, 17.989], [9.85, 0.458, 8.718], [9.327, 4.851, 16.351], [9.711, 9.004, 11.014], [1.787, 2.486, 12.449], [1.784, 7.154, 10.938], [3.967, 4.629, 5.411], [7.546, 1.38, 7.982], [0.984, 8.976, 9.283], [8.095, 8.467, 11.326], [3.644, 0.997, 6.893], [3.87, 9.921, 6.463], [9.304, 4.615, 6.454], [7.199, 3.402, 11.841], [1.226, 3.705, 5.702], [9.003, 5.887, 9.727], [8.793, 3.627, 11.746], [8.76, 9.914, 6.636], [3.258, 1.998, 5.646], [10.46, 10.04, 9.953], [8.532, 9.253, 15.434], [5.928, 2.178, 9.937], [9.311, 4.415, 13.08], [0.26, 0.688, 13.553], [2.073, 2.758, 8.57], [8.742, 4.386, 21.603], [3.546, 8.319, 23.538], [8.724, 2.994, 20.097], [8.709, 6.97, 21.676], [1.793, 7.205, 23.823], [1.837, 6.936, 21.666], [7.005, 6.795, 19.741], [3.611, 1.634, 19.674], [3.207, 9.233, 15.487], [5.32, 1.668, 21.641], [3.609, 9.486, 19.579], [1.679, 3.352, 17.975], [3.581, 0.281, 21.241], [3.514, 5.594, 21.188], [10.847, 0.175, 16.655], [10.544, -0.708, 24.926], [8.793, 3.39, 25.352], [5.292, 3.389, 25.36], [3.68, 4.23, 19.612], [8.795, 0.584, 25.301], [1.796, 8.644, 25.35], [1.824, 9.633, 21.524], [5.242, 6.917, 21.631], [10.536, 2.16, 19.959], [10.543, 8.32, 23.537], [8.792, 8.642, 25.352], [5.293, 5.832, 25.303], [3.545, 4.539, 24.928], [10.541, 0.542, 23.342], [3.546, -0.711, 24.929], [1.79, 5.833, 25.295], [8.731, 1.644, 21.695], [1.79, 0.585, 25.299], [10.649, 0.502, 21.232], [10.45, 5.717, 21.191], [8.621, 2.937, 17.968], [7.044, -0.71, 24.928], [3.546, 3.07, 23.537], [8.792, 1.954, 23.826], [2.453, 1.408, 15.592], [7.04, 3.07, 23.539], [3.545, 0.543, 23.346], [5.294, 8.64, 25.356], [1.974, 2.942, 19.821], [7.038, 5.793, 23.346], [3.584, 7.09, 12.82], [7.041, 8.321, 23.536], [1.897, 1.689, 21.672], [10.543, 5.792, 23.342], [8.792, 7.205, 23.826], [7.042, 4.538, 24.93], [1.913, 8.308, 19.965], [1.607, 4.511, 21.059], [8.668, 8.114, 19.913], [6.993, 4.239, 19.571], [5.257, 8.194, 19.851], [1.796, 3.391, 25.352], [3.545, 5.793, 23.345], [5.297, 0.583, 25.305], [7.036, 1.658, 19.667], [8.795, 5.831, 25.296], [5.279, 2.949, 19.967], [6.971, 5.509, 21.31], [10.545, 3.068, 23.537], [5.294, 7.202, 23.827], [1.795, 1.954, 23.825], [10.544, 4.539, 24.925], [10.558, 7.366, 19.9], [7.083, 0.267, 21.172], [0.868, -0.187, 19.399], [5.293, 1.952, 23.829], [7.042, 0.544, 23.345], [9.662, 4.938, 19.395], [9.199, 9.516, 18.28], [10.55, 7.007, 16.362], [3.492, 6.946, 19.658], [3.504, 4.562, 17.085], [0.224, 2.69, 16.389], [6.689, 5.245, 16.545], [2.908, 7.372, 14.722], [5.275, 2.794, 17.771], [1.28, 8.499, 17.847], [7.019, 9.378, 19.532], [7.005, 2.182, 17.107], [7.759, 2.657, 15.238], [5.495, 8.365, 17.808], [8.918, 6.697, 14.501], [6.546, 0.308, 16.782], [7.989, 0.651, 13.523], [5.284, 4.367, 21.488], [10.55, 6.696, 12.682], [4.01, 0.173, 17.314], [7.282, 8.993, 17.254], [6.422, 5.435, 14.082], [8.98, 9.719, 21.137], [1.561, -0.166, 15.009], [8.453, 7.234, 17.774], [8.139, 4.603, 14.734], [1.914, 5.872, 15.518], [5.349, 9.64, 21.385], [9.57, 2.191, 11.838], [8.178, 5.27, 18.057]]}, "run_times": ["melt and quench of 2 cells with the learned potential PET-MAD, 64 runs (174 atoms): 2,868 to 5,263 s each on 4 vCPUs (AMD EPYC, Intel Xeon).", "r²SCAN relaxation, 127 runs (174 atoms): 126 to 1,047 s each on 16 vCPUs (AMD EPYC, Intel Xeon).", "HSE06 single point, 4 runs (174 atoms): 421 to 773 s each on 16 vCPUs (AMD EPYC)."]}